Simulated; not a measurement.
{"formula": "Sr2CaTeO6", "space_group": "R-3", "property": "effective masses", "method": {"name": "r²SCAN without spin–orbit coupling or phonons, as the bare bands' conductivity masses, averaged over each edge's carriers at 300 K", "program": "The DFT code and BoltzTraP2 26.3.1", "known_error": "We have no test on bands as narrow as its holes', whose masses depend strongly on the functional, and whose real carriers often hop as small polarons, while in our tests the electrons' masses of 12 semiconductors were 8% off HSE06's."}, "notes": ["A carrier's mass is the harmonic mean over directions.", "The distance to the next band is the least at one k-point, among the states within 0.1 eV of the edge.", "Coordinates of k are in the reciprocal axes of the conventional cell.", "The remaining notes are on the crystal's structure and ground state.", "The gap in r²SCAN is typically 20 to 30% too narrow, by our tests."], "values": {"electron_mass_mₑ": 0.53, "electron_masses_by_direction_mₑ": {"in the ab plane": 0.55, "along c": 0.49}, "electron_density_of_states_mass_mₑ": 0.51, "effective_density_of_conduction_states_at_300_K_per_cm3": 9.2e+18, "conduction_bottom_at": "Γ", "distance_to_the_next_conduction_band_eV": 2.28, "hole_mass_mₑ": 3.5, "hole_masses_by_direction_mₑ": {"in the ab plane": 3.4, "along c": 3.8}, "hole_density_of_states_mass_mₑ": 9.5, "effective_density_of_valence_states_at_300_K_per_cm3": 7.4e+20, "valence_top_at": "zone-boundary point k = (0, 0.5, 1)", "distance_to_the_next_valence_band_eV": 0.08}, "structure": {"cell": {"a": 5.869, "c": 14.03}, "sites": [["Sr", "6c", 0, 0, 0.2542], ["Ca", "3a", 0, 0, 0], ["Te", "3b", 0, 0, 0.5], ["O", "18f", 0.0339, 0.4475, 0.2457]], "relaxed_in": "r²SCAN", "starting_structure": "a calculated one from the Open Quantum Materials Database"}, "ground_state": {"method": "r²SCAN", "program": "dft", "energy_above_hull_meV_per_atom": 7, "magnetic_order": "none"}, "notes_on_the_results": {"notes": ["The remaining notes are on the crystal's structure and ground state.", "The crystal lies 7 meV per atom above another structure of this formula, a measured one (COD 1536761) in space group P2_1/c."]}, "run_times": {"this_property": ["r²SCAN single point with band energies, 2 runs (10 atoms, 4×4×4 k-mesh): 6 s (bands at 15 k-points) and 9 s (bands at 60 k-points) on 4 vCPUs (AMD EPYC).", "r²SCAN single point with band energies, 4 runs (10 atoms, 4×4×4 k-mesh): from 7 s to 11 s (both of those: bands at 320 k-points) on 16 vCPUs (AMD EPYC), summing to 40 s.", "BoltzTraP2, band interpolation and Boltzmann transport (10 atoms, 4 bands, 601 irreducible k-points): 48 s on 4 vCPUs (AMD EPYC).", "Together these used 15 vCPU-minutes."]}}